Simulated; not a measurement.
{"formula": "CaZn4Si3", "space_group": "P4/mmm", "property": "plasma frequency and Fermi velocity", "method": {"name": "r²SCAN", "program": "The DFT code and BoltzTraP2 26.3.1", "known_error": "In our tests on 28 metals, its plasma frequencies missed the measured ones by 13% in the median and were mostly too high, most of all in the magnets Fe and FeSn, at 1.7 and 2.6 times the measured."}, "notes": ["BoltzTraP2 interpolated the bands from 2312 irreducible k-points. The sums over the Fermi surface are at 300 K, without spin–orbit coupling. The plasma frequency is Drude's, unscreened. All electrons are taken to have one mean free path λ, which isn't calculated. Correlations that make electrons heavier are left out."], "structure": {"cell": {"a": 4.23, "c": 7.788}, "sites": [["Ca", "1a", 0, 0, 0], ["Zn", "4i", 0, 0.5, 0.3195], ["Si", "1b", 0, 0, 0.5], ["Si", "2h", 0.5, 0.5, 0.1505]], "relaxed_in": "r²SCAN", "starting_structure": "a calculated one from the Alexandria database"}, "values": {"plasma_frequency_eV": 3.6, "rms_fermi_velocity_1e5_m_per_s": 7.38, "resistivity_times_mean_free_path_1e-16_ohm_m2": 30.0, "lowest_plasma_frequency_eV": 3.01, "highest_plasma_frequency_eV": 3.86, "resistivity_times_mean_free_path_along_best_axis_1e-16_ohm_m2": 27.4, "resistivity_times_mean_free_path_along_worst_axis_1e-16_ohm_m2": 36.7}, "ground_state": {"method": "r²SCAN", "program": "dft", "energy_above_hull_meV_per_atom": 71, "magnetic_order": "none"}, "notes_on_the_results": {"notes": ["The plasma frequency is 3.86 eV in the ab plane and 3.01 along c, with a root mean square of 3.60. On their own k-mesh, these sums have 0.16 states per eV and atom at the Fermi level.", "The resistivity times λ is 27.4 × 10⁻¹⁶ Ω m² in the ab plane and 36.7 along c, with a harmonic mean of 30.0."]}, "run_times": {"this_property": ["r²SCAN single point with band energies, 2 runs (8 atoms, 405 k-points): 13 s (bands at 65 k-points) and 14 s (bands at 147 k-points) on 4 vCPUs (AMD EPYC).", "r²SCAN single point with band energies, 8 runs (8 atoms, 405 k-points): from 7 s (bands at 354 k-points) to 14 s (bands at 1,156 k-points) on 16 vCPUs (AMD EPYC), summing to 82 s.", "BoltzTraP2, band interpolation and Boltzmann transport, 5 runs (8 atoms): from 11 s (5 bands, 65 irreducible k-points) to 48 s (6 bands, 2,312 irreducible k-points) on 4 vCPUs (Intel Xeon), summing to 1.8 min.", "Together these used 31 vCPU-minutes."]}}